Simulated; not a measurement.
{"formula": "Sc2HfRh5Si2", "space_group": "P4/mbm", "property": "optical response and colour of a metal", "method": {"name": "r²SCAN", "program": "dft", "known_error": "In our tests on 21 metals, its reflectance near 633 nm missed the measured one by 4 percentage points in the median, but by 19 to 28 in copper, TiN and AuAl₂, and in an earlier test by 38 in VN."}, "notes": ["The spectrum is that of independent particles, without local fields or spin–orbit coupling. The free electrons' damping isn't calculated, but taken as 0.1 eV. The transitions between bands are smeared by 0.1 eV, and their lifetimes, which would smooth peaks and dips, are left out.", "A reflectance is a flat surface's at normal incidence, and the colour is that of its mirror reflection in daylight. They and ε are means over polarisations. The film is free-standing and has that mean ε, and the sunlight is AM1.5G. The sphere is far smaller than the wavelength, and a value for a range is a mean over photon energy.", "The lowest plasmon is taken as the first energy at which ε₁ rises through zero with an ε₂ under 2, or under 5 if that zero is sharp. The strongest peak of energy loss can lie far higher. Over 8 eV ε₁ often grazes zero, so the plasmon can be many eV wide, and another zero could have counted. Its energy hasn't been tested against measurement."], "caution": "Some of these results are doubtful; see the notes after them.", "structure": {"cell": {"a": 9.456, "c": 3.498}, "sites": [["Sc", "4g", 0.1725, 0.6725, 0], ["Hf", "2a", 0, 0, 0], ["Rh", "2c", 0, 0.5, 0.5], ["Rh", "8j", 0.0712, 0.2129, 0.5], ["Si", "4g", 0.3752, 0.8752, 0]], "relaxed_in": "r²SCAN", "starting_structure": "a calculated one from the Alexandria database"}, "values": {"unscreened_plasma_energy_of_free_electrons_eV": 4.24, "least_unscreened_plasma_energy_over_polarisations_eV": 1.57, "polarisation_of_plasmon_and_onset": "along c", "lowest_plasmon_eV": 18.4, "interband_onset_eV": null, "reflectance_percent": {"450 nm": 45, "550 nm": 43, "633 nm": 48, "650 nm": 49}, "permittivity_at_633_nm": {"ε1": 4.7, "ε2": 13}, "interband_ε2": {"0.5 eV": 41, "0.75 eV": 38, "1 eV": 25, "1.25 eV": 20, "1.5 eV": 15, "2 eV": 13, "3 eV": 15, "5 eV": 11}, "colour_CIELAB": {"L*": 72, "a*": 3, "b*": 0, "C*": 3}, "sunlight_absorbed_by_an_opaque_piece_percent": 45, "daylight_through_a_10_nm_film_percent": 30, "width_of_hyperbolic_range_eV": 0.0, "absorption_of_a_small_sphere_in_water_um2_per_um3": {"400 to 700 nm": 14, "700 to 1350 nm": 5.2}, "mean_interband_ε2_from_800_to_2500_nm": 28}, "ground_state": {"method": "r²SCAN", "program": "dft", "energy_above_hull_meV_per_atom": 13, "magnetic_order": "none"}, "notes_on_the_results": {"notes": ["The free electrons' plasma energy is 4.24 eV (1.6 across c and 7.0 along c). The plasmon is given for light polarised along c, where the crystal conducts best. That polarisation's ε₁ first rises through zero at 2.20 eV, but with an ε₂ of 7.5 that is too damped to count as a plasmon. The lowest zero that is sharp, or has little loss, is the plasmon at 18.40 eV.", "For light polarised along c, the ε₂ of the transitions between bands is already over 1 at 0.3 eV, the lowest energy that is looked at, so no onset is given. A clear window, in which it stays under 1 just above the plasmon, is looked for only where the plasmon lies under 5 eV.", "At 633 nm, by axis, ε is 9.1 + 16i across c and −4.2 + 7.4i along c. Depending on the polarisation, it reflects 45% across c and 53% along c, a contrast of 8 points.", "The absorption of a small sphere of it in water has no strong, clear peak between 0.5 and 5 eV, but rises to 47 μm² per μm³ by 5 eV. The sphere's plasmon needs ε₁ near −3.5 and a small ε₂.", "From 0.3 eV, the lowest energy that is looked at, to 2.20 eV, ε₁ is negative for one polarisation and positive for another, and that is the widest of several such stretches. But to count as hyperbolic it has to be larger in size than ε₂ in both, and no such range is 0.05 eV wide. Within that stretch it comes nearest at 0.48 eV, where ε is 30 + 42i across c and −192 + 83i along c.", "Its free electrons move almost only along one direction. Such a metal often opens a gap by a Peierls distortion, which needs a larger cell or less symmetry than the relaxation allows."]}, "run_times": {"this_property": ["r²SCAN single point with independent-particle optics (20 atoms, 224 k-points, 112-point k-mesh for the optics, 321 bands, k·p interpolation between the k-points): 5.2 min on 4 vCPUs (Intel Xeon)."]}}